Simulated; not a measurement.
{"formula": "Ba2IrZn3Sn4", "space_group": "P-4m2", "property": "orbital make-up of the electronic states", "method": {"name": "r²SCAN, with Löwdin's projections of the states", "program": "our DFT code", "known_error": "In our tests on 61 crystals, our DFT code and VASP agreed within 0.05 eV on a centre and 1 point on a share nine times in ten, but another choice of orbitals often changes a share by 10 to 60% of itself, and typically moves a centre by 0.1 eV, or by 0.3 for an early metal's d and 0.7 for a metal's p."}, "notes": ["Our DFT code projects the states on free atoms' orbitals, made orthogonal by Löwdin's method, and our own script averages over energy, so counts and shares are approximate.", "A shell's centre is the mean energy of the middle 80% of its filled states, over all its element's atoms, and its marks are the means around their 10% and 90% points. Its count includes its share of the bonds, so a formally empty shell has one too.", "In our tests against measurement (in arXiv:1505.05245 and arXiv:2007.11150), r²SCAN put the d states of Zn and Cd 1.6 to 3.2 eV too high.", "Energies are from the Fermi level, and states are counted down to −12 eV, or −17 for Ba 5p, Zn 3d, Sn 5s and Sn 5p. A shell may have gaps between its marks, so its centre is a mean and needn't be a level. Weight in a distant band can pull a mark far out, and the centre too.", "Densities of states are of both spins, and are converged to about 5%, except beside narrow peaks and in dips. Those at the Fermi level are averaged over about 0.1 eV, so beside a steep edge they take in its tail.", "The rest of the states lies in shells that aren't named, such as most elements' outer s, or in no orbital, as between the atoms. Most metals' empty p shells aren't projected on, so their neighbours' counts and shares take in part of that weight.", "The empty d shell of Ba is projected on for the shares, and not for the counts.", "The d shell of Ba is wide enough to take in part of the neighbours' states, so its weight at the Fermi level can be too high.", "These states are calculated without spin–orbit coupling, which would split Ba 5p, Ir 5d and Sn 5p."], "values": {"filled_shells": {"Ba 5p": {"electrons_per_atom": 6.0, "centre_eV": -13.68, "lower_mark_eV": -13.8, "upper_mark_eV": -13.1}, "Ir 5d": {"electrons_per_atom": 8.4, "centre_eV": -2.04, "lower_mark_eV": -3.6, "upper_mark_eV": -0.6}, "Zn 3d": {"electrons_per_atom": 10.0, "centre_eV": -7.67, "lower_mark_eV": -8.0, "upper_mark_eV": -7.4}, "Sn 5s": {"electrons_per_atom": 1.7, "centre_eV": -7.45, "lower_mark_eV": -9.5, "upper_mark_eV": -2.9}, "Sn 5p": {"electrons_per_atom": 3.4, "centre_eV": -2.76, "lower_mark_eV": -6.6, "upper_mark_eV": -0.6}}, "states_at_the_fermi_level_per_eV_per_atom": 0.52, "mean_states_per_eV_per_atom_in_ranges_from_the_fermi_level": {"−1.5 to 0 eV": 0.53, "−0.3 to 0 eV": 0.56, "0 to 0.3 eV": 0.44, "0 to 1.5 eV": 0.33}, "shares_at_the_fermi_level_percent": {"Sn 5p": 37, "Ir 5d": 21, "Ba 5d": 21, "Sn 5s": 6, "Zn 3d": 1, "the rest": 14}, "states_at_the_fermi_level_per_eV_per_atom_of_its_element": {"Ba 5d": 0.54, "Ir 5d": 1.09, "Zn 3d": 0.012, "Sn 5s": 0.076, "Sn 5p": 0.48}}, "structure": {"cell": {"a": 4.75, "c": 11.1}, "sites": [["Ba", "2g", 0, 0.5, 0.2408], ["Ir", "1a", 0, 0, 0], ["Zn", "1b", 0.5, 0.5, 0], ["Zn", "2g", 0, 0.5, 0.6361], ["Sn", "1c", 0.5, 0.5, 0.5], ["Sn", "1d", 0, 0, 0.5], ["Sn", "2g", 0, 0.5, 0.8838]], "relaxed_in": "r²SCAN", "starting_structure": "a calculated one from the Alexandria database"}, "ground_state": {"method": "r²SCAN", "program": "our DFT code", "energy_above_hull_meV_per_atom": 121, "magnetic_order": "none"}, "notes_on_the_results": {"notes": ["Within 1.5 eV of the Fermi level the density of states, per eV and atom and averaged over about 0.1 eV, is highest (0.71) at −1.25 eV. Within 1.5 eV of the Fermi level it is lowest (0.21) at +1.30 eV."]}, "run_times": {"this_property": ["Our DFT code, r²SCAN single point with density of states, 2 runs (10 atoms, 256 k-points, 1,176-point k-mesh for the density of states): 43 s each on 16 vCPUs (AMD EPYC).", "Of these, the runs added for the analysis of the shells (methods run: r²SCAN) used 11 vCPU-minutes.", "Of these, the runs added for the analysis of the Fermi level (methods run: r²SCAN) used 11 vCPU-minutes.", "A calculation may also rest on runs that weren't added for it."]}}